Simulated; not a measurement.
{"formula": "Sr3B2S6", "space_group": "C2/c", "property": "Seebeck coefficient against doping and temperature", "of": {"carriers": "holes"}, "method": {"name": "Boltzmann equation at a constant relaxation time, on HSE06's bands with spin–orbit coupling, as our own script fitted them to its levels and r²SCAN's", "program": "The DFT code and BoltzTraP2 26.3.1", "known_error": "In our only tests with gaps over 1 eV in r²SCAN, on three oxides and TiCoSb, whose gaps reach 2.2 eV, it fell short of all 14 measured coefficients, typically by a third. Our checks add no k-points between the lines that a note describes, so a value can occasionally be off by several times what they show, above all where many bands cross near an edge, as in a supercell."}, "notes": ["Each mass is that of one parabolic band with as many holes and the same conductivity or Seebeck coefficient.", "While one sign of carrier conducts, the coefficient depends on how the relaxation time changes with energy, and not on its length. The second set of values has scattering in proportion to the density of states, which in doped crystals missed measurements by more, nearly always falling short, and sometimes had the wrong sign.", "The highest power factor is sought among the dopings of 10¹⁷ to 10²¹ per cm³ that give the coefficient the carriers' own sign, and leave the Fermi level within 0.5 eV of the gap.", "Doping only moves the Fermi level in the static crystal's bands, which is crude at 10²¹ per cm³. Phonon drag and polarons are left out, and whether the crystal can be so doped or so heated isn't calculated.", "The remaining notes are on the crystal's structure and ground state.", "The gap in r²SCAN is typically 20 to 30% too narrow, by our tests."], "caution": "Some of these results are doubtful; see the notes after them.", "structure": {"cell": {"a": 10.241, "b": 6.646, "c": 15.512, "beta": 102.3}, "sites": [["Sr", "4e", 0, 0.0192, 0.25], ["Sr", "8f", 0.1628, 0.4862, 0.5868], ["B", "8f", 0.1386, 0.3967, 0.8649], ["S", "8f", 0.0744, 0.2027, 0.9294], ["S", "8f", 0.111, 0.3416, 0.3923], ["S", "8f", 0.2218, 0.3069, 0.7801]], "relaxed_in": "r²SCAN", "starting_structure": "a measured one from the Crystallography Open Database"}, "values": {"net_doping_per_cm3": [1e+18, 1e+19, 1e+20, 1e+21], "seebeck_coefficient_microvolt_per_K": {"300 K": [640, 442, 244, 59], "600 K": [698, 500, 301, 108], "900 K": [730, 531, 333, 136]}, "seebeck_coefficient_with_scattering_by_density_of_states_microvolt_per_K": {"300 K": [626, 428, 233, 53], "600 K": [688, 490, 292, 100], "900 K": [723, 524, 326, 132]}, "seebeck_coefficient_by_axis_microvolt_per_K": {"best conducting": {"300 K": [633, 435, 237, 45], "600 K": [684, 486, 287, null], "900 K": [711, 513, 314, 156]}, "second": {"300 K": [651, 453, 256, 74], "600 K": [716, 517, 319, null], "900 K": [750, 552, 353, 113]}, "third": {"300 K": [null, null, null, null], "600 K": [null, null, null, null], "900 K": [null, null, null, null]}}, "conductivity_over_relaxation_time_1e18_per_ohm_m_s": {"300 K": [0.021, 0.21, 2.1, 18], "600 K": [0.019, 0.19, 1.9, 17], "900 K": [0.018, 0.18, 1.8, 16]}, "conductivity_over_relaxation_time_by_axis_1e18_per_ohm_m_s": {"best conducting": {"300 K": [0.038, 0.38, 3.8, 29], "600 K": [0.032, 0.32, 3.2, 26], "900 K": [0.028, 0.28, 2.7, 25]}, "second": {"300 K": [0.024, 0.24, 2.5, 26], "600 K": [0.025, 0.25, 2.5, 26], "900 K": [0.025, 0.25, 2.5, 23]}, "third": {"300 K": [null, null, null, null], "600 K": [null, null, null, null], "900 K": [null, null, null, null]}}, "fermi_level_below_the_valence_band_top_eV": {"300 K": [-0.13, -0.07, -0.01, 0.11], "600 K": [-0.31, -0.19, -0.07, 0.1], "900 K": [-0.51, -0.33, -0.15, 0.08]}, "conductivity_mass_in_electron_masses": {"300 K": [1.3, 1.3, 1.4, 1.5], "600 K": [1.5, 1.5, 1.5, 1.6], "900 K": [1.6, 1.6, 1.6, 1.7]}, "seebeck_mass_in_electron_masses": {"300 K": [3.1, 3.1, 3.0, 2.0], "600 K": [2.4, 2.4, 2.4, 2.0], "900 K": [2.1, 2.1, 2.0, 1.8]}, "highest_power_factor_over_relaxation_time_1e10_W_per_m_K2_s": {"300 K": 14, "600 K": 25, "900 K": 32}, "doping_at_that_power_factor_per_cm3": {"300 K": 2e+20, "600 K": 4e+20, "900 K": 6e+20}, "seebeck_coefficient_at_that_power_factor_microvolt_per_K": {"300 K": 170, "600 K": 176, "900 K": 181}, "gap_of_these_bands_eV": 3.3}, "ground_state": {"method": "r²SCAN", "program": "dft", "energy_above_hull_meV_per_atom": 0, "magnetic_order": "none"}, "notes_on_the_results": {"notes": ["The bands are r²SCAN's, corrected by a fit to HSE06's own levels at 34 k-points. Near the edges the fit misses a point that is left out of it by about 1 meV, on average.", "The bands have a gap of 3.30 eV, against a gap of 2.66 eV in r²SCAN with spin–orbit coupling.", "The sums count the calculated bands' states within 1.2 eV of the band edges, with BoltzTraP2's limit on the Fermi function's argument (fd._FD_XMAX) set to 60. For the second set, our script finds the mean squared velocity at each energy in bins of 0.005 meV, on up to eight randomly shifted k-meshes.", "BoltzTraP2 interpolated the bands from 1,073 k-points that symmetry leaves distinct, and misses further points near the edges by about 1 meV. The crystal's lattice planes lie up to 15.2 Å apart, so each k-point near a band edge was put on a line of 16 across the zone, at right angles to those planes. As a check, the sums were repeated with lines of half as many, and with a Fourier series that is smoother from one line to the next, each time with other random shifts. That changes the given tables of Seebeck coefficients and conductivities by 5% or less, with a coefficient's size taken as at least 86 μV/K and at most 500. Any that it changes by over 5%, or doesn't give, is null, as is an axis's coefficient wherever its conductivity is. So is any mass or power factor that rests on one, or itself changes by over 10%, or whose best doping isn't settled. The values along an axis are null wherever it conducts under 2% as well as the best, since the fit's errors of a few meV can exceed the bands' own dispersion along it.", "The values without an axis are for grains of all orientations side by side. In so low a symmetry the axes are the conductivity's principal ones, which are found anew at each doping and temperature. It can conduct under 5% as well along the third as it does at best, so the coefficient there is of little use."]}, "run_times": {"this_property": ["r²SCAN+SOC single point with band energies, 16 runs (22 atoms, 24 k-points): from 14 s (bands at 4 k-points) to 3.4 min (bands at 97 k-points) on 16 vCPUs, summing to 27 min.", "Gaussian-process model of a hybrid's correction to the bands, 3 runs: 2 s each on 4 vCPUs (Intel Xeon), summing to 6 s.", "HSE06+SOC single point with band energies, 2 runs (22 atoms, 9 k-points, light settings): 3.2 min (bands at 12 k-points) and 3.3 min (bands at 18 k-points) on 32 vCPUs (AMD EPYC).", "BoltzTraP2, band interpolation and Boltzmann transport, 3 runs (22 atoms, 15 bands): from 19 s (541 irreducible k-points) to 37 s (1,073 irreducible k-points) on 4 vCPUs (AMD EPYC), summing to 92 s.", "Together these used 11 vCPU-hours."]}}